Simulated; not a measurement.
{"formula": "Cs2AcScSe4", "space_group": "P2/m", "property": "effective masses", "method": {"name": "r²SCAN+rVV10 without spin–orbit coupling or phonons, as the bare bands' conductivity masses, averaged over each edge's carriers at 300 K", "program": "The DFT code and BoltzTraP2 26.3.1", "known_error": "In our tests against HSE06 with spin–orbit coupling, r²SCAN's mean masses were 8% off for the electrons of 12 semiconductors and 13% off for the holes of nine, which were mostly too light."}, "notes": ["A carrier's mass is the harmonic mean over directions.", "The distance to the next band is the least at one k-point, among the states within 0.1 eV of the edge.", "Spin–orbit coupling on its heavy atoms can change the masses markedly.", "The remaining notes are on the crystal's structure and ground state.", "The gap in r²SCAN+rVV10 is typically 20 to 30% too narrow, by our tests.", "With spin–orbit coupling a gap in r²SCAN+rVV10 is usually too narrow, so it needn't be nearer the real one than the gap without."], "structure": {"cell": {"a": 7.489, "b": 4.311, "c": 8.674, "beta": 106.5}, "sites": [["Cs", "1a", 0, 0, 0], ["Cs", "1e", 0.5, 0.5, 0], ["Sc", "1f", 0, 0.5, 0.5], ["Ac", "1g", 0.5, 0, 0.5], ["Se", "2m", 0.2021, 0, 0.6818], ["Se", "2n", 0.2383, 0.5, 0.3077]], "relaxed_in": "r²SCAN+rVV10", "starting_structure": "a calculated one from the Alexandria database"}, "values": {"electron_mass_mₑ": 0.67, "electron_masses_by_direction_mₑ": {"along b": 0.46, "at 11° from [101]": 0.7, "at 2° from [10−1]": 1.1}, "electron_density_of_states_mass_mₑ": 0.91, "effective_density_of_conduction_states_at_300_K_per_cm3": 2.2e+19, "conduction_bottom_at": "Γ", "distance_to_the_next_conduction_band_eV": 0.04, "hole_mass_mₑ": 0.82, "hole_masses_by_direction_mₑ": {"at 6° from a": 0.41, "along b": 1.1, "at 6° from the normal to the ab plane": 3.5}, "hole_density_of_states_mass_mₑ": 1.0, "effective_density_of_valence_states_at_300_K_per_cm3": 2.6e+19, "valence_top_at": "Γ", "distance_to_the_next_valence_band_eV": 0.03}, "ground_state": {"method": "r²SCAN+rVV10", "program": "dft", "energy_above_hull_meV_per_atom": 59, "magnetic_order": "none"}, "run_times": {"this_property": ["r²SCAN+rVV10 single point with band energies, 6 runs (8 atoms, 36 k-points): from 8 s (bands at 88 k-points) to 50 s (bands at 294 k-points) on 16 vCPUs, summing to 2.8 min.", "BoltzTraP2, band interpolation and Boltzmann transport (8 atoms, 5 bands, 667 irreducible k-points): 25 s on 4 vCPUs (AMD EPYC).", "Together these used 46 vCPU-minutes."]}}